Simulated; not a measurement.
{"fragment": "Ni(CO)4", "formula": "NiC4O4", "covered_by": "CO*, 4 in the cell, or 4.3 a nm²", "face": "NiAl(110)", "about": "Part of a network of reactions for the thermal atomic layer deposition of NiAl on itself. The slab was cut from the crystal at rev-vdW-DF2's lattice (a = 2.881 Å), and is 6.2 Å thick, with its lowest 50% of atoms held and Al and Ni outermost. In rev-vdW-DF2 it had the lowest surface energy of 8 endings of 5 low-index faces that aren't polar, each in its smallest cell, at chemical potentials midway between those of the film's equilibria with its two neighbouring solids. In rev-vdW-DF2's tests of this slab with Cl, CO and an adatom, a finer k-mesh than the energies' moved an energy of adsorption by up to 0.02 eV (1.2%), a wider cell (where the site was the same) by 0.01 eV (1.1%), and more held layers by 0.04 eV (2.9%), where the percentages are of those energies' mean size.", "method": "Plane-wave PAW DFT in our DFT code. rev-vdW-DF2 made the structures and vibrations, from starts that learned potentials proposed, and r²SCAN+rVV10, optB88-vdW and RPBE are single points on those structures. optB88-vdW is close kin to rev-vdW-DF2, so their agreement shows little. RPBE has no dispersion, so it binds large fragments too weakly, to the slab and to each other. A star marks what is adsorbed. Energies are electronic, with no zero-point energy unless they say so. PET-MAD ran with D3 dispersion. The slab is Al32Ni32, with its lowest 32 atoms held, in a cell of 0.94 nm² by 27.5 Å, with a dipole correction. Its k-mesh is 2×2 shifted for structures and 3×3 for energies, which are extrapolated from a Gaussian smearing of 0.2 eV. Each energy had a search for lower electronic states. rev-vdW-DF2's also tested for a magnet, and the other methods have spin only where it found one. In a bond or a structure the slab's atoms are marked (s) and the layer's (l), and z is from the slab's highest atom under the layer alone. Atoms count as bonded within 1.22 times the sum of their covalent radii plus 0.1 Å, and hollows of different stacking aren't told apart. Wavenumbers are with the slab held still, so by the reduced mass the stretch of a bond to one of its atoms is too low, by up to about half where that atom is much the lighter. The layer is held still too, so the stretch of a heavy atom's bond to one of its light atoms can be several times too low. The layer's copies are spectators, and whatever the equation names is added to them. Every structure has that same count, which stay whole on the slab but are arranged anew, and its energy is taken against the layer alone, as its own search arranged it, which needn't be the lowest way. What is added can squeeze the spectators into the rest of a small cell, which can cost more than on a wide face at this coverage. Only a metal atom that is added, bare or in a complex, may bond to spectators, and not if one of its ligands is their like. Any other bond to one counts as another species, and so as another step. Whether such a layer would form, or last at a process's temperature, isn't tested here.", "the_layer_alone_in_rev-vdW-DF2": {"copies_by_their_bonds": {"C to 1 Ni": 4}}, "known_errors": ["Against 9 binding energies of H, O and small molecules on Ru, Rh and Ir, derived from measurements, the mean absolute error was 0.33 eV (29% of the mean size) in rev-vdW-DF2, 0.49 (43%) in r²SCAN+rVV10, 0.33 (29%) in optB88-vdW and 0.29 (25%) in RPBE. In rev-vdW-DF2, all of them were too strong. RPBE's error is mostly that of NH₃ and two alkanes, which it binds too weakly or not at all. In rev-vdW-DF2, 7 differences between them of over 0.2 eV (0.61 on average) were 25% off, and 100% had the right sign. So rev-vdW-DF2 missed our pass mark (0.2 eV and 25%, with differences under 50% off and 85% right in sign). Trends between faces are barely tested. No measured case had a halogen, a precursor or a large ligand, or was on Mo or a compound.", "In all 26 whole reactions that were checked against tabulated enthalpies (of metal halides, carbonyls and RuO₄), all four methods put the way from the gaseous precursor to the film too far uphill, by a mean 1.6 to 1.9 eV a molecule (47% to 57% of the mean size). Their spread doesn't show this error, and how it's shared among the steps is unknown.", "That check is of clean faces. Among spectators only two values were checked, water's binding among O on Ru and CO's barrier to burning among O on Rh (with 0.44 of a layer, against the measured 0.5), and the mean absolute error was 0.18 eV (20% of the mean size) in rev-vdW-DF2, 0.33 (37%) in r²SCAN+rVV10, 0.18 (21%) in optB88-vdW and 0.27 (30%) in RPBE. These are too few for a pass.", "A lower arrangement may exist. A fragment that is no step's reactant has seldom had such a start.", "Of 161 random states and tops on covered faces, a search twice as long from another seed found one lower by over 0.1 eV for 29 (18%), by 1.12 eV at most, and only a higher one for 25. It found one for 1 of the 2 that had none.", "In 14 random cases with no spin in the narrower cells, VASP's r²SCAN+rVV10 gave the saddles' heights over their two ends within 0.008 eV of this program's on average (1.0% of their mean size), and 0.04 eV at worst."], "search": "The learned potential PET-MAD relaxed 56 starts, and then 32 changes to the lowest. The starts brought the free molecule down onto the layer or into a hole in it, or took its poses from the clean face, so a lower form may lie behind a barrier. One more had DFT's state on the clean face, held while the spectators settled. Some were set aside, as it broke up (7 starts). Another learned potential relaxed the lowest again. DFT relaxed 7 of the proposed structures.", "reaction": "Ni(CO)4(g) → Ni(CO)4*", "its_energy_eV": {"covered": {"rev-vdW-DF2": -1.4, "r²SCAN+rVV10": -1.84, "optB88-vdW": -1.39, "RPBE": 0.41, "range": "2.25 eV, 179% of their mean size (0.45 eV without RPBE)", "signs": "differ, but only by RPBE's"}, "clean": {"rev-vdW-DF2": -1.73, "r²SCAN+rVV10": -2.12, "optB88-vdW": -1.66, "RPBE": -0.4}}, "rise_from_the_clean_face_eV": {"rev-vdW-DF2": 0.32, "r²SCAN+rVV10": 0.29, "optB88-vdW": 0.27, "RPBE": 0.81, "range": "0.54 eV, 128% of their mean size (0.05 eV without RPBE)", "signs": "agree"}, "in_rev-vdW-DF2": {"bonded": "Ni to 2 Al and 2 Ni; C to 1 Ni (×2)", "bonded_on_the_clean_face": "Ni to 2 Al and 2 Ni; C to 1 Ni (×2)", "bonds_to_the_slab_Å": {"Ni1–Ni(s)": [2.52, 2.52], "Ni1–Al(s)": [2.69, 2.69], "C4–Ni(s)": [1.8], "C6–Ni(s)": [1.8]}, "own_bonds_Å": {"Ni1–C2": 1.81, "C2–O3": 1.15, "Ni1–C4": 2.15, "C4–O5": 1.17, "Ni1–C6": 2.15, "C6–O7": 1.17, "Ni1–C8": 1.81, "C8–O9": 1.15}, "bader_charge_e": -0.76, "bader_charges_e": {"Ni1": 0.17, "C2": 0.95, "O3": -1.08, "C4": 0.76, "O5": -1.09, "C6": 0.76, "O7": -1.09, "C8": 0.95, "O9": -1.08}, "work_function_eV": {"the_layer_alone": 5.25, "with_it": 5.39}, "wavenumbers_cm-1": "46 59 63 81 83 99 102 115 129 144 168 279 290 324 362 391 401 408 421 434 439 468 495 1856 1858 2030 2054", "to_the_nearest_spectators_Å": ["O9–O(l) 2.98", "O3–O(l) 2.99", "O3–O(l) 2.99"], "structure_Å": "Ni1 0.00 0.00 1.87; C2 -1.09 0.88 3.02; O3 -1.63 1.37 3.90; C4 1.30 1.71 1.76; O5 1.73 2.23 2.71; C6 -1.30 -1.71 1.76; O7 -1.73 -2.23 2.72; C8 1.09 -0.87 3.02; O9 1.64 -1.35 3.91; Al(s) 1.56 -1.12 -0.02; Al(s) -1.56 1.12 -0.02; Ni(s) -1.00 -1.39 0.01; Ni(s) 1.00 1.39 0.01; O(l) 4.43 -1.34 2.87; O(l) -4.43 1.34 2.87; O(l) -2.88 3.87 2.85"}, "doubts": ["Some of these results are doubtful; see the notes after them."], "notes_on_the_results": {"doubts": ["In rev-vdW-DF2 1 of 7 starts of Ni(CO)4* didn't stay as they were. The lowest of those became Ni(CO)3* + CO*, 0.06 eV below the given state, which may be short-lived.", "On PET-MAD 7 of 56 starts of Ni(CO)4* broke up, so it may split where it reaches the slab, as most of those starts put it in a ready hole in the layer. Its state is only the lowest that stayed whole."]}, "run_times": ["a search for a fragment's layers with the learned potential PET-MAD (104 atoms): 2,151 s on 16 vCPUs (AMD EPYC).", "anneals by molecular dynamics, and relaxations with a learned potential, and not DFT (72 atoms): 95 s on one shared H100.", "relaxations with a learned potential, and not DFT, 2 runs (72 to 81 atoms): 1 to 2 s each on one shared H100.", "rev-vdW-DF2 relaxation of a slab in our DFT code, 12 runs (72 to 81 atoms): 40 to 404 s each on 16 vCPUs (AMD EPYC, Intel Xeon).", "rev-vdW-DF2 single point on a slab in our DFT code, with a search for lower electronic states, 4 runs (72 to 81 atoms): 28 to 218 s each on 16 vCPUs (AMD EPYC, Intel Xeon).", "a search for a fragment's poses with the learned potential PET-MAD (73 atoms): 738 s on 16 vCPUs (AMD EPYC).", "a search for a fragment's poses among spectators with the learned potential PET-MAD (81 atoms): 767 s on 16 vCPUs (Intel Xeon).", "a search for spectators' places around a held fragment with the learned potential PET-MAD (81 atoms): 133 s on 16 vCPUs (Intel Xeon).", "r²SCAN+rVV10 single point on a slab in our DFT code, with a search for lower electronic states, 2 runs (72 to 81 atoms): 97 to 111 s each on 16 vCPUs (AMD EPYC).", "optB88-vdW single point on a slab in our DFT code, with a search for lower electronic states, 2 runs (72 to 81 atoms): 37 to 129 s each on 16 vCPUs (AMD EPYC, Intel Xeon).", "RPBE single point on a slab in our DFT code, with a search for lower electronic states, 2 runs (72 to 81 atoms): 29 to 135 s each on 16 vCPUs (AMD EPYC, Intel Xeon).", "rev-vdW-DF2 force constants of an adsorbate by finite differences in our DFT code, 2 runs (81 atoms): 305 to 392 s each on 16 vCPUs (AMD EPYC)."]}